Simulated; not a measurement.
{"formula": "Na2Cu2MnSe4", "space_group": "C2/m", "property": "relaxed structure and formation energy", "method": {"name": "r²SCAN", "program": "dft", "known_error": "On magnetic metals in our tests, it missed measured formation enthalpies by 0.08 eV per atom and volumes by 2% on average. Its competing phases and elements may have used any of our builds. Put on one zero, their energies agreed within 0.13 meV per atom in nine of ten, but about one magnetic run in fifty ended in another state."}, "notes": ["A learned potential took the relaxation's first steps, and DFT finished it. No distortion of lower symmetry was looked for, except any that an order of spins or orbitals brings, so the crystal may be unstable against one.", "The hull is built from a list of measured and predicted phases of these elements, in the same method. Most of those were relaxed by a learned potential and then loosely by DFT, which in a few left the potential's cell as it was.", "In our tests the cohesive energies of 22 transition metals missed by 0.4 eV per atom on average, and a compound carries its elements' errors in proportion.", "The states at the Fermi level are averaged over about 0.1 eV.", "A label such as Se1 counts that element's sites, in the structure's order.", "Our list of phases has no other structure of this formula, so none was compared.", "A non-collinear magnetic order, of which none was calculated, may be lower.", "r²SCAN can give a metal moments that are too large, or that the real one lacks, and can choose the wrong order."], "caution": "Some of these results are doubtful; see the notes after them.", "values": {"formation_energy_eV_per_atom": -0.744, "energy_above_hull_meV_per_atom": 18, "cohesive_energy_eV_per_atom": 3.33, "band_gap_eV": 0.0, "states_at_fermi_level_per_eV_per_atom": 0.51, "unenhanced_sommerfeld_coefficient_mJ_per_K2_per_mol_of_atoms": 1.21, "density_g_per_cm3": 4.96, "volume_Å3_per_atom": 20.24, "magnetic_order": "ferromagnetic", "kind_of_order_is_decided_in_this_method": false, "net_moment_μB_per_formula_unit": 3.63, "dimensions_of_bonding": 3, "is_polar": false, "nearest_neighbours_Å": {"Cu–Se": 2.42, "Mn–Se": 2.58, "Na–Se": 3.03}, "neighbours": {"Na": "7 Se at 3.03 to 3.25 Å", "Cu": "4 Se (3 at 2.42 and 1 at 2.45 Å) and 2 Cu at 2.60 Å [CuSe₄ tetrahedron, angles 102 to 115°]", "Mn": "6 Se (4 at 2.58 and 2 at 2.80 Å) [MnSe₆ octahedron, angles 87 to 93°]", "Se1": "3 Cu (2 at 2.42 and 1 at 2.45 Å), 1 Mn at 2.80 Å and 3 Na (2 at 3.03 and 1 at 3.06 Å)", "Se2": "1 Cu at 2.42 Å, 2 Mn at 2.58 Å and 4 Na (2 at 3.11 and 2 at 3.25 Å)"}, "shortest_distances_of_other_pairs_Å": {"Cu–Mn": 3.34, "Na–Cu": 3.4, "Na–Na": 3.61, "Na–Mn": 3.72, "Mn–Mn": 3.75}, "lowest_mixture_of_other_formulas": [{"formula": "Na3Cu4Se4", "space_group": "Pbam", "share_of_atoms": 0.538, "formation_energy_eV_per_atom": -0.692, "structure_is_by_analogy": true}, {"formula": "NaMnSe2", "space_group": "R-3m", "share_of_atoms": 0.231, "formation_energy_eV_per_atom": -1.007, "structure_is_by_analogy": true}, {"formula": "CuMn2Se4", "space_group": "Fd-3m", "share_of_atoms": 0.187, "formation_energy_eV_per_atom": -0.651, "structure_is_by_analogy": true}, {"formula": "Na2Se3", "space_group": "Pnma", "share_of_atoms": 0.044, "formation_energy_eV_per_atom": -0.811, "structure_is_by_analogy": true}], "energy_above_that_mixture_meV_per_atom": 18}, "structure": {"cell": {"a": 14.597, "b": 3.752, "c": 7.162, "beta": 111.73}, "sites": [["Na", "4i", 0.1312, 0, 0.5558], ["Cu", "4i", 0.3142, 0, 0.0179], ["Mn", "2a", 0, 0, 0], ["Se", "4i", 0.2043, 0, 0.2061], ["Se", "4i", 0.4862, 0, 0.2364]], "relaxed_in": "r²SCAN", "before_relaxation": {"source": "a calculated one from the Alexandria database", "space_group": "C2/m", "cell": {"a": 14.396, "b": 3.816, "c": 7.137, "beta": 111.53}, "sites": [["Na", "4i", 0.1349, 0, 0.5692], ["Cu", "4i", 0.315, 0, 0.0218], ["Mn", "2a", 0, 0, 0], ["Se", "4i", 0.1944, 0, 0.1996], ["Se", "4i", 0.4889, 0, 0.2399]]}}, "notes_on_the_results": {"notes": ["Through its 7 Se, Na shares faces with 3 Na and 1 Mn, edges with 4 Na, 3 Cu and 1 Mn, and corners with 7 Cu and 6 Mn. Through its 4 Se, Cu shares edges with 3 Na, 2 Cu and 2 Mn, and corners with 7 Na, 2 Cu (Cu–Se–Cu 102°) and 1 Mn. Through its 6 Se, Mn shares faces with 2 Na, edges with 2 Na, 4 Cu and 2 Mn, and corners with 12 Na and 2 Cu.", "The formation energy is relative to bcc Na, fcc Cu, antiferromagnetic δ-Mn (lower in r²SCAN than its usual form) and trigonal Se.", "The magnetic order is undecided, since the lowest states are too close to rank with confidence."]}, "run_times": {"relaxation_and_ground_state": ["The learned potential PET-OMat, first guess at the structure, which DFT may not use (9 atoms): 9 s on 4 vCPUs (Intel Xeon).", "r²SCAN single point (9 atoms, 60 k-points, spin-polarised): 18 s on 4 vCPUs (Intel Xeon).", "r²SCAN single point, 13 runs (spin-polarised): from 9 s (9 atoms, 288 k-points, light settings) to 1.7 min (36 atoms, 140 k-points) on 16 vCPUs, summing to 6.6 min.", "r²SCAN relaxation, 3 runs (spin-polarised): from 23 s (9 atoms, 240 k-points, 7 steps) to 3.6 min (36 atoms, 140 k-points, 6 steps) on 16 vCPUs (Intel Xeon), summing to 5.8 min.", "r²SCAN single point with band energies (9 atoms, 560 k-points, bands at 386 k-points, spin-polarised): 20 s on 16 vCPUs (AMD EPYC).", "Together these used 3.4 vCPU-hours."]}}